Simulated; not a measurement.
{"formula": "GdCuAl3", "space_group": "I4mm", "property": "plasma frequency and Fermi velocity", "method": {"name": "r²SCAN", "program": "The DFT code and BoltzTraP2 26.3.1", "known_error": "In our tests on 28 metals, its plasma frequencies missed the measured ones by 13% in the median and were mostly too high, most of all in the magnets Fe and FeSn, at 1.7 and 2.6 times the measured."}, "notes": ["BoltzTraP2 interpolated the bands from 853 irreducible k-points. The sums over the Fermi surface are at 300 K, without spin–orbit coupling, averaged over magnetic domains. The plasma frequency is Drude's, unscreened. All electrons are taken to have one mean free path λ, which isn't calculated. Correlations that make electrons heavier are left out.", "These are the figures of the magnetic order that is given, and can change much with that order.", "The remaining notes are on the crystal's structure and ground state.", "r²SCAN can choose the wrong magnetic order in a metal."], "caution": "The crystal's structure or ground state is in some doubt; see the notes after the results.", "structure": {"cell": {"a": 4.148, "c": 10.612}, "sites": [["Gd", "2a", 0, 0, 0], ["Cu", "2a", 0, 0, 0.3716], ["Al", "2a", 0, 0, 0.5925], ["Al", "4b", 0, 0.5, 0.2517]], "relaxed_in": "r²SCAN", "starting_structure": "a calculated one from the Materials Project"}, "values": {"plasma_frequency_eV": 4.31, "rms_fermi_velocity_1e5_m_per_s": 7.33, "resistivity_times_mean_free_path_1e-16_ohm_m2": 20.7, "lowest_plasma_frequency_eV": 3.62, "highest_plasma_frequency_eV": 4.62, "resistivity_times_mean_free_path_along_best_axis_1e-16_ohm_m2": 19.1, "resistivity_times_mean_free_path_along_worst_axis_1e-16_ohm_m2": 25.2}, "measured": ["Measured: plasma energy 3.31 eV (in the basal plane, 13 K, Drude-Lorentz fit of reflectivity).", "Measured: plasma energy 3.38 eV (in the basal plane, 295 K, Drude-Lorentz fit of reflectivity)."], "ground_state": {"method": "r²SCAN", "program": "dft", "energy_above_hull_meV_per_atom": 0, "magnetic_order": "antiferromagnetic", "kind_of_order_is_decided_in_this_method": false}, "notes_on_the_results": {"notes": ["The plasma frequency is 4.62 eV in the ab plane and 3.62 along c, with a root mean square of 4.31.", "The resistivity times λ is 19.1 × 10⁻¹⁶ Ω m² in the ab plane and 25.2 along c, with a harmonic mean of 20.7.", "The remaining notes are on the crystal's structure and ground state.", "The magnetic order is undecided, since the lowest states are too close to rank with confidence."]}, "run_times": {"this_property": ["r²SCAN single point with band energies, 6 runs (10 atoms, 576 k-points, spin-polarised): from 30 s (bands at 134 k-points) to 76 s (bands at 314 k-points) on 16 vCPUs, summing to 4.5 min.", "BoltzTraP2, band interpolation and Boltzmann transport, 3 runs (10 atoms, 10 bands): from 10 s (134 irreducible k-points) to 16 s (853 irreducible k-points) on 4 vCPUs (AMD EPYC), summing to 37 s.", "Together these used 75 vCPU-minutes."]}}